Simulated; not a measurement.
{"formula": "TlPbSbCl6", "space_group": "P-31c", "property": "spin–orbit splittings at the band edges", "method": {"name": "r²SCAN with spin–orbit coupling", "program": "dft", "known_error": "In our tests on 11 semiconductors with no atom heavier than tellurium, r²SCAN's split-off energies were typically 5% under the measured ones (in Carrier and Wei, arXiv:cond-mat/0403409), while its gaps are usually too narrow, and its spin splittings have had only one test against measurement (Sakano et al., arXiv:1205.3005)."}, "notes": ["The bands, and so the gap, were made self-consistent with spin–orbit coupling, with no atom moved.", "The crystal has an inversion, which with time reversal keeps every level twofold, so no band's spins are split.", "The remaining notes are on the crystal's structure and ground state.", "Without spin–orbit coupling, the gap in r²SCAN+rVV10 of a halide of Tl or Pb is typically about 10% too narrow.", "With spin–orbit coupling a gap in r²SCAN+rVV10 is usually too narrow, so it needn't be nearer the real one than the gap without."], "values": {"r²SCAN_gap_without_the_coupling_eV": 2.81, "r²SCAN_gap_with_the_coupling_eV": 2.53, "valence_top_at": "Γ", "conduction_bottom_at": "Γ", "valence_spin_splitting_meV": 0, "valence_spin_splitting_coefficient_α_eV_Å": 0, "conduction_spin_splitting_meV": 0, "conduction_spin_splitting_coefficient_α_eV_Å": 0}, "structure": {"cell": {"a": 7.251, "c": 12.913}, "sites": [["Tl", "2b", 0, 0, 0], ["Pb", "2c", "1/3", "2/3", 0.25], ["Sb", "2d", "2/3", "1/3", 0.25], ["Cl", "12i", 0.0241, 0.38, 0.6295]], "relaxed_in": "r²SCAN+rVV10", "starting_structure": "a calculated one from the Alexandria database"}, "ground_state": {"method": "r²SCAN+rVV10", "program": "dft", "energy_above_hull_meV_per_atom": 76, "magnetic_order": "none"}, "notes_on_the_results": {"notes": ["Without the coupling, neither edge is a threefold level that lies clear of the other bands, so no split-off energy is given."]}, "run_times": {"this_property": ["r²SCAN single point, 2 runs (18 atoms): 11 s (32 k-points) and 23 s (75 k-points) on 4 vCPUs (Intel Xeon).", "r²SCAN single point with band energies (18 atoms, 32 k-points, bands at 24 k-points): 10 s on 16 vCPUs (Intel Xeon).", "r²SCAN single point with band energies (18 atoms, 32 k-points, bands at 3 k-points): 17 s on 4 vCPUs (Intel Xeon).", "r²SCAN+SOC single point with band energies (18 atoms, 32 k-points, with a search for the band edges over many further k-points): 20 s on 16 vCPUs (Intel Xeon).", "Together these used 11 vCPU-minutes."]}}